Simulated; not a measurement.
{"formula": "Fe3PdN", "space_group": "Pm-3m", "property": "surface energy and work function", "of": {"face": "(1 1 0)", "terminations": ["FePdN, with 2 Fe at 1.36 Å beneath it as cut", "2 Fe, with FePdN at 1.36 Å beneath it as cut"]}, "method": {"name": "r²SCAN on a slab", "program": "dft", "known_error": "In our r²SCAN tests on four faces of Fe and Ni, work functions were 0.25 to 1.0 eV too low, and Fe's mean surface energy matched measurement; other magnets' are untested."}, "notes": ["The slab was started in the crystal's magnetic order, and no other was tried at the face.", "The surface stress is rough: in our test on one face of a metal, it went from 0.8 to 1.9 N/m with the mesh and the thickness.", "The moments are sizes, for each element's outermost atoms, however deep those lie. Each is within a sphere whose radius is about 0.4 of its atom's shortest bond, so a change in that bond at the face changes the value by that alone.", "The cut breaks 28.7 Fe–Fe (2.72 Å), 28.7 Fe–Pd (2.72 Å) and 9.6 Fe–N (1.92 Å) bonds per nm², for the two new faces together.", "The slab's two sides differ, so its energy and stress are their means, and any pair of numbers is in the order of the terminations.", "The slab is bare and stoichiometric. A learned potential (PET-OMat) chose its cut and starting positions, from which r²SCAN relaxed it, with its middle held. A reconstruction may have been missed, and no other thickness was tried.", "The remaining notes are on the crystal's structure and ground state.", "r²SCAN can give a metal moments that are too large, or that the real one lacks, and can choose the wrong order."], "structure": {"cell": {"a": 3.846}, "sites": [["Fe", "3c", 0, 0.5, 0.5], ["Pd", "1a", 0, 0, 0], ["N", "1b", 0.5, 0.5, 0.5]], "relaxed_in": "r²SCAN", "starting_structure": "a calculated one from the Materials Project", "slab": {"atoms": 20, "thickness_A": 10.9, "surface_cell": {"a": 3.85, "b": 5.44, "gamma": 90.0}}}, "values": {"mean_surface_energy_J_per_m2": 2.07, "work_function_eV": [4.23, 3.94], "mean_tensile_surface_stress_averaged_over_directions_N_per_m": 0.5, "outer_atoms_move_out_from_slab_middle_A": [{"Fe": -0.01, "Pd": -0.17, "N": 0.06}, {"Fe": -0.18}], "moment_within_spheres_of_topmost_atoms_μB": [{"Fe": 2.88, "Pd": 0.37}, {"Fe": 2.92, "Pd": 0.46}], "their_moment_within_spheres_in_the_crystal_μB": [{"Fe": 2.7, "Pd": 0.37}, {"Fe": 2.7, "Pd": 0.37}]}, "ground_state": {"method": "r²SCAN", "program": "dft", "energy_above_hull_meV_per_atom": 0, "magnetic_order": "ferromagnetic"}, "notes_on_the_results": {"notes": ["Another cut of this face gives 2.07 J/m², as the mean of its two sides.", "Another cut of this face gives 2.1 J/m²."]}, "run_times": {"this_property": ["The learned potential PET-OMat, first guess at the structure, which DFT may not use (5 atoms): 10 s on 4 vCPUs (Intel Xeon).", "The learned potential PET-OMat, screening and relaxations of candidate slabs, 3 runs (at most 96 atoms): from 28 s (1 face) to 1.9 min (7 faces) on 16 vCPUs, summing to 2.9 min.", "r²SCAN relaxation in a fixed cell, 6 runs (spin-polarised, cell with vacuum): from 29 s (15 atoms, 100 k-points, 5 steps) to 2.9 min (50 atoms, 28 k-points, 7 steps) on 16 vCPUs (AMD EPYC), summing to 9.6 min.", "r²SCAN single point, 9 runs (spin-polarised): from 27 s (15 atoms, 225 k-points, cell with vacuum) to 2.6 min (40 atoms, 80 k-points, cell with vacuum) on 16 vCPUs (AMD EPYC), summing to 11 min.", "r²SCAN single point, 3 runs (5 atoms, spin-polarised): from 26 s (3,825 k-points) to 78 s (3,600 k-points) on 4 vCPUs (AMD EPYC), summing to 2.3 min.", "Together these used 6.5 vCPU-hours.", "These runs were for 6 cuts of its faces together."]}}